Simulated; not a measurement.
{"formula": "CsYbGeTe3", "space_group": "Cmcm", "property": "relaxed structure and formation energy", "method": {"name": "r²SCAN+rVV10", "program": "dft", "known_error": "On compounds with a large volume per atom in our tests, it missed measured formation enthalpies by 0.06 eV per atom and volumes by 1.7% on average. Its competing phases and elements may have used any of our builds. Put on one zero, their energies agreed within 0.13 meV per atom in nine of ten, but about one magnetic run in fifty ended in another state."}, "notes": ["A learned potential took the relaxation's first steps, and DFT finished it. No distortion of lower symmetry was looked for, except any that an order of spins or orbitals brings, so the crystal may be unstable against one.", "The values with spin–orbit coupling rest on a further run, with no atom moved and the spins started along c. All the others leave it out.", "The hull is built from a list of measured and predicted phases of these elements, in the same method. Most of those were relaxed by a learned potential and then loosely by DFT, which in a few left the potential's cell as it was.", "The states at the Fermi level are averaged over about 0.1 eV.", "A label such as Te1 counts that element's sites, in the structure's order.", "The formation energy is relative to bcc Cs, fcc Yb, diamond Ge and trigonal Te.", "Our list of phases has no other structure of this formula, so none was compared.", "r²SCAN binds trivalent Yb too weakly, by about 0.6 eV for each Yb atom beyond its usual error, and divalent YbCl₂ by 0.4, in our tests against measurement. It also puts Yb's filled 4f levels too high, which narrows the gap of a compound of divalent Yb or closes it.", "r²SCAN+rVV10 can give a metal moments that are too large, or that the real one lacks, and can choose the wrong order."], "caution": "Some of these results are doubtful; see the notes after them.", "structure": {"cell": {"a": 4.949, "b": 15.72, "c": 11.616}, "sites": [["Cs", "4c", 0, 0.2526, 0.25], ["Yb", "4a", 0, 0, 0], ["Ge", "4c", 0, 0.5203, 0.25], ["Te", "4c", 0, 0.9398, 0.25], ["Te", "8f", 0, 0.378, 0.5645]], "relaxed_in": "r²SCAN+rVV10", "before_relaxation": {"source": "a calculated one from the Open Quantum Materials Database", "space_group": "Cmcm", "cell": {"a": 4.866, "b": 16.556, "c": 12.019}, "sites": [["Cs", "4c", 0, 0.2546, 0.25], ["Yb", "4a", 0, 0, 0], ["Ge", "4c", 0, 0.5267, 0.25], ["Te", "4c", 0, 0.9445, 0.25], ["Te", "8f", 0, 0.3793, 0.5697]]}}, "values": {"formation_energy_eV_per_atom": -1.019, "energy_above_hull_meV_per_atom": 42, "cohesive_energy_eV_per_atom": 3.45, "band_gap_eV": 0.0, "states_at_fermi_level_per_eV_per_atom": 0.79, "unenhanced_sommerfeld_coefficient_mJ_per_K2_per_mol_of_atoms": 1.87, "density_g_per_cm3": 5.6, "volume_Å3_per_atom": 37.65, "magnetic_order": "ferromagnetic", "kind_of_order_is_decided_in_this_method": false, "net_moment_μB_per_formula_unit": 0.31, "formation_energy_with_spin_orbit_eV_per_atom": -1.014, "band_gap_with_spin_orbit_eV": 0.0, "states_at_fermi_level_with_spin_orbit_per_eV_per_atom": 1.02, "dimensions_of_bonding": 3, "is_polar": false, "nearest_neighbours_Å": {"Ge–Te": 2.68, "Yb–Te": 3.05, "Cs–Te": 3.84}, "neighbours": {"Cs": "8 Te (2 at 3.84, 4 at 3.87 and 2 at 4.15 Å) [1 more Te at 4.92 Å]", "Yb": "6 Te (2 at 3.05 and 4 at 3.22 Å) [YbTe₆ octahedron, angles 80 to 100°]", "Ge": "4 Te (2 at 2.68 and 2 at 2.78 Å) [GeTe₄ tetrahedron, angles 106 to 126°]", "Te1": "2 Ge at 2.78 Å, 2 Yb at 3.05 Å and 2 Cs at 3.84 Å", "Te2": "1 Ge at 2.68 Å, 2 Yb at 3.22 Å and 3 Cs (2 at 3.87 and 1 at 4.15 Å)"}, "shortest_distances_of_other_pairs_Å": {"Yb–Ge": 3.83}, "lowest_mixture_of_other_formulas": [{"formula": "Cs2GeTe4", "space_group": "Pnma", "share_of_atoms": 0.467, "formation_energy_eV_per_atom": -0.727, "structure_is_from": "the Materials Project"}, {"formula": "Yb5Te6", "space_group": "C2/m", "share_of_atoms": 0.367, "formation_energy_eV_per_atom": -1.755, "structure_is_from": "our own calculations"}, {"formula": "Ge", "share_of_atoms": 0.089}, {"formula": "Cs3GeTe3", "space_group": "C2/c", "share_of_atoms": 0.078, "formation_energy_eV_per_atom": -1.011, "structure_is_from": "the Materials Project"}], "energy_above_that_mixture_meV_per_atom": 42}, "notes_on_the_results": {"notes": ["Another state ties with parallel spins, which are shown by convention.", "Through its 6 Te, Yb shares edges with 2 Yb and 4 Ge, and corners with 2 Yb (Yb–Te–Yb 144°). Through its 4 Te, Ge shares edges with 4 Yb, and corners with 2 Ge (Ge–Te–Ge 126°). That count leaves out Cs.", "The magnetic order is undecided, since the lowest states are too close to rank with confidence.", "Spin–orbit coupling's change in the states at the Fermi level is so large that it may come from a sharp peak in the density of states, and is then unreliable."]}, "run_times": {"relaxation_and_ground_state": ["The learned potential PET-MAD, first guess at the structure, which DFT may not use (12 atoms): 10 s on 4 vCPUs (Intel Xeon).", "r²SCAN+rVV10 single point, 2 runs (12 atoms): 34 s (24 k-points, spin-polarised) and 38 s (96 k-points, light settings) on 4 vCPUs (Intel Xeon).", "r²SCAN+rVV10 single point, 9 runs (spin-polarised, light settings): from 25 s (12 atoms, 96 k-points) to 69 s (24 atoms, 48 k-points) on 16 vCPUs (Intel Xeon), summing to 6.6 min.", "r²SCAN+rVV10 relaxation, 5 runs (spin-polarised): from 82 s (12 atoms, 240 k-points, 4 steps) to 3.7 min (24 atoms, 160 k-points, 4 steps) on 16 vCPUs (Intel Xeon), summing to 12 min.", "r²SCAN+rVV10 single point with band energies (12 atoms, 320 k-points, bands at 99 k-points, spin-polarised): 97 s on 16 vCPUs (Intel Xeon).", "r²SCAN+rVV10 single point with density of states (12 atoms, 48 k-points, 384-point k-mesh for the density of states, spin-polarised): 43 s on 16 vCPUs (Intel Xeon).", "r²SCAN+rVV10+SOC single point with density of states (12 atoms, 48 k-points, 384-point k-mesh for the density of states): 1.9 min on 16 vCPUs (Intel Xeon).", "Together these used 6.1 vCPU-hours."]}}